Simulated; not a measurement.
{"formula": "Ba2Au4SnBi3", "space_group": "P-4m2", "property": "relaxed structure and formation energy", "method": {"name": "r²SCAN+rVV10", "program": "our DFT code"}, "notes": ["A learned potential took the relaxation's first steps, and DFT finished it. No distortion of lower symmetry was looked for, except any that an order of spins or orbitals brings, so the crystal may be unstable against one.", "The hull is built from a list of measured and predicted phases of these elements, in the same method. Most of those were relaxed by a learned potential and then loosely by DFT, which in a few left the potential's cell as it was.", "In our tests the cohesive energies of 22 transition metals missed by 0.4 eV per atom on average, and a compound carries its elements' errors in proportion.", "Without spin–orbit coupling, which lowers free atoms of Tl, Pb, Bi and Po, the cohesive energy is too high.", "The states at the Fermi level are averaged over about 0.1 eV.", "A label such as Au1 counts that element's sites, in the structure's order.", "The formation energy is relative to bcc Ba, fcc Au, grey Sn and rhombohedral Bi.", "Our list of phases has no other structure of this formula, so none was compared."], "values": {"formation_energy_eV_per_atom": -0.57, "energy_above_hull_meV_per_atom": 26, "cohesive_energy_eV_per_atom": 3.65, "band_gap_eV": 0.0, "states_at_fermi_level_per_eV_per_atom": 0.31, "unenhanced_sommerfeld_coefficient_mJ_per_K2_per_mol_of_atoms": 0.72, "density_g_per_cm3": 10.76, "volume_Å3_per_atom": 27.9, "magnetic_order": "none", "formation_energy_with_spin_orbit_eV_per_atom": -0.553, "band_gap_with_spin_orbit_eV": 0.0, "states_at_fermi_level_with_spin_orbit_per_eV_per_atom": 0.33, "dimensions_of_bonding": 3, "is_polar": false, "nearest_neighbours_Å": {"Au–Bi": 2.79, "Au–Sn": 2.85, "Ba–Au": 3.65}, "neighbours": {"Ba": "8 Au (4 at 3.65 and 4 at 3.86 Å), 6 Bi (4 at 3.74 and 2 at 3.84 Å) and 2 Sn at 3.84 Å [1 more Bi at 4.10 Å]", "Au1 and Au2": "4 Bi at 2.88 Å, 4 Au at 3.53 Å and 4 Ba at 3.65 Å", "Au3": "3 Bi (1 at 2.79 and 2 at 2.85 Å), 2 Sn at 2.85 Å and 4 Ba at 3.86 Å", "Sn": "4 Au at 2.85 Å, 4 Bi at 3.53 Å and 4 Ba at 3.84 Å", "Bi1": "4 Au at 2.85 Å, 4 Sn at 3.53 Å and 4 Ba at 3.84 Å", "Bi2": "5 Au (1 at 2.79 and 4 at 2.88 Å) and 4 Ba at 3.74 Å [1 more Ba at 4.10 Å]"}, "lowest_mixture_of_other_formulas": [{"formula": "BaAu2Bi2", "space_group": "P2_1/m", "share_of_atoms": 0.5, "formation_energy_eV_per_atom": -0.57, "structure_is_by_analogy": true}, {"formula": "BaAu2SnBi", "space_group": "P2_1/m", "share_of_atoms": 0.5, "formation_energy_eV_per_atom": -0.624, "structure_is_by_analogy": true}], "energy_above_that_mixture_meV_per_atom": 26}, "structure": {"cell": {"a": 4.998, "c": 11.168}, "sites": [["Ba", "2g", 0, 0.5, 0.2387], ["Au", "1a", 0, 0, 0], ["Au", "1b", 0.5, 0.5, 0], ["Au", "2g", 0, 0.5, 0.6221], ["Sn", "1c", 0.5, 0.5, 0.5], ["Bi", "1d", 0, 0, 0.5], ["Bi", "2g", 0, 0.5, 0.8719]], "relaxed_in": "r²SCAN+rVV10", "before_relaxation": {"source": "a calculated one from the Alexandria database", "space_group": "P-4m2", "cell": {"a": 5.041, "c": 11.538}, "sites": [["Ba", "2g", 0, 0.5, 0.2377], ["Au", "1a", 0, 0, 0], ["Au", "1b", 0.5, 0.5, 0], ["Au", "2g", 0, 0.5, 0.626], ["Sn", "1c", 0.5, 0.5, 0.5], ["Bi", "1d", 0, 0, 0.5], ["Bi", "2g", 0, 0.5, 0.8722]]}}, "notes_on_the_results": {"notes": ["The values with spin–orbit coupling rest on a further run, with no atom moved. All the others leave it out. In our tests on six compounds, our DFT code and VASP differed by 0.01 eV per atom on average in the coupling's effect on the formation energy. The coupling's change in the states at the Fermi level is only rough, above all near a band's edge, since its tetrahedra aren't corrected for the bands' curvature.", "No lower state came from starting with parallel spins."], "on_the_method": {"known_error": "On compounds with a large volume per atom in our tests, it missed measured formation enthalpies by 0.06 eV per atom and volumes by 1.7% on average. Its competing phases and elements may have used any of our builds. Put on one zero, their energies agreed within 0.13 meV per atom in nine of ten, but about one magnetic run in fifty ended in another state."}}, "run_times": {"relaxation_and_ground_state": ["The learned potential PET-MAD, first guess at the structure, which DFT may not use (10 atoms): 12 s on 4 vCPUs (AMD EPYC).", "Our DFT code, r²SCAN+rVV10 single point, 5 runs (10 atoms): from 12 s (128 k-points, light settings) to 23 s (294 k-points) on 4 vCPUs (Intel Xeon), summing to 86 s.", "Our DFT code, r²SCAN+rVV10 relaxation (10 atoms, 128 k-points, 6 steps): 13 s on 16 vCPUs (AMD EPYC).", "Our DFT code, r²SCAN+rVV10 single point with band energies (10 atoms, 192 k-points, bands at 102 k-points): 17 s on 16 vCPUs (AMD EPYC).", "Our DFT code, r²SCAN+rVV10 single point with density of states (10 atoms, 64 k-points, 512-point k-mesh for the density of states): 12 s on 16 vCPUs (AMD EPYC).", "Our DFT code, r²SCAN+rVV10+SOC single point with density of states (10 atoms, 64 k-points, 512-point k-mesh for the density of states): 29 s on 16 vCPUs (AMD EPYC).", "Together these used 25 vCPU-minutes."]}}